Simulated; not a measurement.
{"formula": "BiCuO2", "space_group": "P2_1/m", "property": "point defect", "of": {"defect": "Sn on Bi's site"}, "method": {"name": "DD-RSH-CAM supercell at one k-point, with the atoms held where r²SCAN+rVV10 left them after a search in PBEsol, and corrected for its size", "program": "VASP 6.6.1, with our DFT code for the band gap and the permittivities, and pydefect 0.10.1 for the correction", "known_error": "Seventeen donors' levels were 0.19 eV from measured ones on average, but the six deeper than 0.1 eV were 0.4 off and the worst 1.7."}, "notes": ["Charges from +1 to −1 were calculated, in a supercell of 64 atoms whose images lie 9.7 Å apart. There, at one mean-value k-point, away from Γ, VASP relaxed eight defect structures with PBEsol, and then, with r²SCAN+rVV10, the best at each charge that the defect held. A relaxation stops, often at its first step in the second functional, once it is predicted to gain under 4 meV more in the first or 8 meV in the second, and that gain is counted. One that runs out of steps may have up to 50 meV left. The size correction (after Kumagai and Oba) uses a static permittivity of 7 to 37 by axis.", "VASP then ran DD-RSH-CAM on four of the defect's structures and on the perfect cell, with the atoms held. Those are the states that were stable in r²SCAN or might become so, and the hybrid hasn't tested any other charge. The valence-band top is the perfect cell's highest level, moved by r²SCAN's step from its k-point to the true top, and the gap of 2.5 eV is DD-RSH-CAM's by our DFT code. These values leave out spin–orbit coupling, which narrows the ground state's gap by 0.07 eV. DD-RSH-CAM's share of exact exchange falls from 100% at short range to 15% at long range, which is the inverse of the crystal's electronic permittivity, and is half way between at 0.4 Å. In our tests DD-RSH-CAM gives Cu₂O its measured gap, but makes those of CuCl, CuBr and CuI 0.5 to 0.8 eV too wide.", "Only the nearest neighbours are listed, so longer bonds may be left out.", "The remaining notes are on the crystal's structure and ground state.", "r²SCAN binds monovalent Cu in oxides too weakly against divalent Cu and the metal, by about 0.1 eV for each Cu atom in our test against measurement. So it makes Cu₂O unstable against CuO and Cu, though the real one is stable.", "r²SCAN+rVV10 puts Cu's and Ag's filled d levels too high, so such a compound's gap is typically 0.8 to 1.5 eV too narrow, and can close."], "caution": "The crystal's structure or ground state is in some doubt; see the notes after the results.", "values": {"host_band_gap_eV": 2.48, "stable_charges": [1, 0, -1], "transition_levels": [{"charges": "+1/0", "above_valence_band_eV": 1.55, "below_conduction_band_eV": 0.92}, {"charges": "0/-1", "above_valence_band_eV": 1.88, "below_conduction_band_eV": 0.59}]}, "structure": {"cell": {"a": 6.019, "b": 3.559, "c": 6.624, "beta": 117.71}, "sites": [["Bi", "2e", 0.0864, 0.25, 0.2723], ["Cu", "2e", 0.4667, 0.25, 0.8393], ["O", "2e", 0.1248, 0.25, 0.6964], ["O", "2e", 0.7994, 0.25, 0.9205]], "relaxed_in": "r²SCAN+rVV10", "starting_structure": "a calculated one from the Materials Project"}, "ground_state": {"method": "r²SCAN+rVV10", "program": "our DFT code", "energy_above_hull_meV_per_atom": 63, "magnetic_order": "none"}, "notes_on_the_results": {"notes": ["As the Fermi level rises through the gap, the defect's charge goes from +1 to 0, then −1. (+1/0) lies 1.55 eV above the valence-band top and 0.92 eV below the conduction-band bottom. (0/−1) lies 1.88 eV above the valence-band top and 0.59 eV below the conduction-band bottom.", "Counting from the valence-band top, the study from r²SCAN+rVV10's energies, in HSE06's gap of 1.8 eV, has (+1/0) at 1.13 eV; (0/−1) at 1.20 eV. That puts (+1/0) 0.70 eV and (0/−1) 0.63 eV below HSE06's conduction-band bottom.", "At a charge of −1, it has 5 O at 2.18 to 2.50 Å, where Bi had 5 O at 2.16 to 2.47 Å. At a charge of 0, with one unpaired electron and 61% of the atoms' spin on one Cu and one Sn, it has 5 O at 2.08 to 2.28 Å, where Bi had 5 O at 2.16 to 2.47 Å. At a charge of +1, it has 6 O at 2.05 to 2.27 Å, where Bi had 5 O at 2.16 to 2.47 Å, and lies 0.4 Å off the site.", "The remaining notes are on the crystal's structure and ground state.", "Learned potentials relaxed some other structures of this formula and put them higher, and DFT didn't calculate them, so one may still be lower."]}, "run_times": {"this_property": ["Our DFT code, r²SCAN DFPT permittivity and Born charges with their ground state (8 atoms, 180 k-points, further k-points of its own for the field's response): 20 s on 16 vCPUs (AMD EPYC).", "Our DFT code, RPA@r²SCAN dielectric matrix at one q-point with its ground state (8 atoms, 9 k-points, 1,127 empty bands, 150 eV screening cutoff): 19 s on 16 vCPUs (AMD EPYC).", "Our DFT code, DD-RSH-CAM single point (8 atoms, 128 k-points): 43 s on 16 vCPUs (AMD EPYC).", "Our DFT code, DD-RSH-CAM's screened stand-in single point with band energies (8 atoms, 128 k-points, bands at 2 k-points): 81 s on 16 vCPUs (AMD EPYC).", "Our DFT code, r²SCAN single point, 2 runs (8 atoms): 7 s (80 k-points) and 12 s (288 k-points) on 4 vCPUs (AMD EPYC).", "Our DFT code, r²SCAN single point with band energies, 3 runs (8 atoms, 80 k-points): from 9 s (bands at 42 k-points) to 17 s (bands at 153 k-points) on 4 vCPUs (AMD EPYC), summing to 35 s.", "Our DFT code, HSE06 single point with band energies (8 atoms, 128 k-points, bands at 2 k-points): 60 s on 16 vCPUs (AMD EPYC).", "Our DFT code, r²SCAN single point with band energies (8 atoms, 150 k-points, bands at 4 k-points): 9 s on 4 vCPUs (AMD EPYC).", "Our DFT code, r²SCAN DFPT Γ-point phonons, permittivity and Born charges with their ground state (8 atoms, 180 k-points, further k-points of its own for the field's response): 44 s on 16 vCPUs (AMD EPYC).", "pydefect, finite-size charge corrections, 18 runs: 2 to 5 s each on 4 vCPUs, summing to 51 s.", "Its runs, timed or not, include those on the perfect crystal, and the semilocal search for the defect's structures."]}}